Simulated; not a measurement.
{"formula": "CaP2N4", "space_group": "Cc", "property": "Seebeck coefficient against doping and temperature", "of": {"carriers": "electrons"}, "method": {"name": "Boltzmann equation at a constant relaxation time, on r²SCAN's bands with spin–orbit coupling", "program": "The DFT code and BoltzTraP2 26.3.1", "known_error": "In our only tests with gaps over 1 eV in r²SCAN, on three oxides and TiCoSb, whose gaps reach 2.2 eV, it fell short of all 14 measured coefficients, typically by a third."}, "notes": ["BoltzTraP2 interpolated the bands from 384 k-points that symmetry leaves distinct, and misses further points near the edges by about 1 meV.", "Each mass is that of one parabolic band with as many electrons and the same conductivity or Seebeck coefficient.", "The values without an axis are for grains of all orientations side by side. In so low a symmetry the axes are the conductivity's principal ones, which are found anew at each doping and temperature.", "While one sign of carrier conducts, the coefficient depends on how the relaxation time changes with energy, and not on its length. The second set of values has scattering in proportion to the density of states, which in doped crystals missed measurements by more, nearly always falling short, and sometimes had the wrong sign.", "Doping only moves the Fermi level in the static crystal's bands, which is crude at 10²¹ per cm³. Phonon drag and polarons are left out, and whether the crystal can be so doped or so heated isn't calculated.", "The remaining notes are on the crystal's structure and ground state.", "The gap in r²SCAN is typically 20 to 30% too narrow, by our tests."], "caution": "The crystal's structure or ground state is in some doubt; see the notes after the results.", "structure": {"cell": {"a": 6.896, "b": 11.502, "c": 5.325, "beta": 129.46}, "sites": [["Ca", "4a", 0, 0.1299, 0], ["P", "4a", 0.0099, 0.4793, 0.1313], ["P", "4a", 0.3095, 0.1853, 0.7864], ["N", "4a", 0.0294, 0.2367, 0.591], ["N", "4a", 0.1848, 0.492, 0.0233], ["N", "4a", 0.2685, 0.0626, 0.9044], ["N", "4a", 0.3978, 0.1561, 0.5649]], "relaxed_in": "r²SCAN", "starting_structure": "a guess, made by putting other elements into another crystal's structure, and relaxing or resizing it with learned potentials"}, "values": {"net_doping_per_cm3": [1e+18, 1e+19, 1e+20, 1e+21], "seebeck_coefficient_microvolt_per_K": {"300 K": [-529, -334, -166, -93], "600 K": [-682, -485, -298, -149], "900 K": [-758, -560, -364, -186]}, "seebeck_coefficient_with_scattering_by_density_of_states_microvolt_per_K": {"300 K": [-455, -261, -88, -8], "600 K": [-564, -366, -178, -49], "900 K": [-643, -445, -252, -97]}, "seebeck_coefficient_by_axis_microvolt_per_K": {"best conducting": {"300 K": [-521, -325, -152, -116], "600 K": [-652, -454, -267, -173], "900 K": [-736, -538, -346, -202]}, "second": {"300 K": [-522, -327, -154, -77], "600 K": [-659, -462, -370, -132], "900 K": [-796, -598, -398, -172]}, "third": {"300 K": [-583, -390, -242, -77], "600 K": [-762, -565, -274, -134], "900 K": [-740, -543, -348, -177]}}, "conductivity_over_relaxation_time_1e18_per_ohm_m_s": {"300 K": [0.027, 0.26, 2.5, 19], "600 K": [0.021, 0.21, 2.0, 17], "900 K": [0.017, 0.17, 1.7, 15]}, "conductivity_over_relaxation_time_by_axis_1e18_per_ohm_m_s": {"best conducting": {"300 K": [0.045, 0.44, 4.1, 23], "600 K": [0.03, 0.3, 2.8, 21], "900 K": [0.021, 0.21, 2.1, 19]}, "second": {"300 K": [0.024, 0.24, 2.2, 22], "600 K": [0.017, 0.17, 1.7, 19], "900 K": [0.018, 0.18, 1.8, 16]}, "third": {"300 K": [0.011, 0.11, 1.2, 13], "600 K": [0.016, 0.16, 1.6, 12], "900 K": [0.012, 0.12, 1.2, 10]}}, "fermi_level_above_the_conduction_band_bottom_eV": {"300 K": [-0.09, -0.03, 0.05, 0.17], "600 K": [-0.26, -0.14, -0.01, 0.14], "900 K": [-0.46, -0.28, -0.1, 0.1]}, "conductivity_mass_in_electron_masses": {"300 K": [1.1, 1.1, 1.1, 1.5], "600 K": [1.3, 1.3, 1.4, 1.7], "900 K": [1.6, 1.6, 1.7, 1.9]}, "seebeck_mass_in_electron_masses": {"300 K": [1.3, 1.3, 1.5, 3.3], "600 K": [2.2, 2.2, 2.3, 3.0], "900 K": [2.6, 2.6, 2.6, 2.8]}, "highest_power_factor_over_relaxation_time_1e10_W_per_m_K2_s": {"300 K": 16, "600 K": 38, "900 K": 52}, "doping_at_that_power_factor_per_cm3": {"300 K": 1e+21, "600 K": 1e+21, "900 K": 1e+21}, "seebeck_coefficient_at_that_power_factor_microvolt_per_K": {"300 K": -93, "600 K": -149, "900 K": -186}, "with_a_coefficient_of_at_least_100_microvolt_per_K": {"highest_power_factor_over_relaxation_time_1e10_W_per_m_K2_s": {"300 K": 16}, "doping_at_that_power_factor_per_cm3": {"300 K": 8e+20}, "seebeck_coefficient_at_that_power_factor_microvolt_per_K": {"300 K": -101}}, "gap_of_these_bands_eV": 4.08}, "ground_state": {"method": "r²SCAN", "program": "dft", "energy_above_hull_meV_per_atom": 77, "magnetic_order": "none"}, "notes_on_the_results": {"notes": ["The bands have a gap of 4.08 eV, against a gap of 4.08 eV without spin–orbit coupling.", "Within 0.3 eV of their bottom, the conduction bands have minima at Γ (one valley), at a point near k = (0.51, 0.01, −0.01) (2 valleys, 0.14 eV higher) and at Γ (one valley, 0.16 eV higher). Here k is in the reciprocal axes of the conventional cell. Valleys with a barrier of under 15 meV between them count as one.", "The highest power factor is sought among the dopings of 10¹⁷ to 10²¹ per cm³ that give the coefficient the carriers' own sign, and leave the Fermi level within 0.5 eV of the gap. At 300, 600 and 900 K it is still rising at one of those limits. At 300 K its coefficient is under 100 μV/K in size, so the carriers' own conduction of heat would leave a poor thermoelectric.", "The remaining notes are on the crystal's structure and ground state.", "The crystal lies 77 meV per atom above another structure of this formula, one from our own calculations in space group Ama2."]}, "run_times": {"this_property": ["r²SCAN+SOC single point with band energies, 3 runs (14 atoms, 60 k-points): from 23 s (bands at 75 k-points) to 59 s (bands at 235 k-points) on 16 vCPUs (Intel Xeon), summing to 2.0 min.", "BoltzTraP2, band interpolation and Boltzmann transport (14 atoms, 12 bands, 384 irreducible k-points): 9 s on 4 vCPUs (AMD EPYC).", "BoltzTraP2, band interpolation and search for valleys (14 atoms, 12 bands, 384 irreducible k-points): 4 s on 4 vCPUs (Intel Xeon).", "Together these used 34 vCPU-minutes."]}}